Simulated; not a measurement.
{"formula": "La3Ru2Sn7", "space_group": "Cmmm", "property": "Bader charges", "method": {"name": "r²SCAN, with Bader's analysis of the density", "program": "our DFT code", "known_error": "In our tests on over 100 crystals, our DFT code's and VASP's mean charges of an element differed by 0.01 e in the median, and by about 0.3 e at most, in perchlorates, where our DFT code's match a calculation with all the electrons."}, "notes": ["Sites are numbered by element in the order of the structure's list, and are given only where an element's atoms differ by 0.05 e or more.", "A Bader charge is not an oxidation state: in a salt it's usually smaller, and in an alloy it also counts how the atoms share the space.", "Our own script averages the atoms' charges, and gives any maximum of the density on a bond between two like atoms of a non-metal or metalloid to those atoms.", "Electrons between the atoms, as in an electride, count as an atom's unless the density has a maximum there.", "The values leave out spin–orbit coupling."], "structure": {"cell": {"a": 4.722, "b": 27.978, "c": 4.711}, "sites": [["La", "2a", 0, 0, 0], ["La", "4j", 0, 0.3169, 0.5], ["Ru", "4i", 0, 0.1267, 0], ["Sn", "2c", 0.5, 0, 0.5], ["Sn", "4i", 0, 0.2187, 0], ["Sn", "4i", 0, 0.4126, 0], ["Sn", "4j", 0, 0.0874, 0.5]], "relaxed_in": "r²SCAN", "starting_structure": "a calculated one from the Alexandria database"}, "values": {"mean_charges_e": {"La": 1.46, "Ru": -1.01, "Sn": -0.34}, "charges_of_unlike_sites_e": {"La1": 1.36, "La2": 1.51, "Sn1": -0.5, "Sn2": -0.7, "Sn3": -0.11, "Sn4": -0.11}, "mean_basin_volumes_Å3": {"La": 24.1, "Ru": 22.9, "Sn": 27.6}}, "ground_state": {"method": "r²SCAN", "program": "our DFT code", "energy_above_hull_meV_per_atom": 20, "magnetic_order": "none"}, "notes_on_the_results": {"notes": ["The remaining notes are on the crystal's structure and ground state.", "The crystal's relaxation began in space group P2/m with 12 atoms in the primitive cell, and ended within 0.03 Å of the higher symmetry of space group Cmmm."]}, "run_times": {"this_property": ["Our DFT code, r²SCAN single point with Bader charges (12 atoms, 324 k-points): 20 s on 16 vCPUs (AMD EPYC)."]}}